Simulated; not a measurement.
{"film": "amorphous In–Ga–Zn oxide (In:Ga:Zn = 5:1:3)", "defect": "an oxygen vacancy", "method": "Plane-wave PAW DFT in VASP 6.6.1, with the potentials In_d, Ga_d_GW, Zn, O and H, at 450 eV, in a periodic amorphous cell of about 72 metal atoms, made self-consistent at the one k-point (¼, ¼, ¼). Each run begins with a rough one in PBEsol, which in a charged cell gives a BRMIX warning, as it starts from neutral atoms. Every run is a single point at a structure that r²SCAN relaxed in our DFT code, in a cell that a learned potential had quenched. A defect's structure is a minimum from a search about one site. It needn't be the lowest there, nor its charge the stable one. The cell has one defect for about 100 O, and a uniform background cancels any charge. Its O are matched to the perfect film's by the least movement, which also names any vacant site, and a distance from the defect is from the nearest of that site and its H. r²SCAN and LAK are meta-GGAs, and HSE06 is a screened hybrid. A shift is a core electron's binding energy, as XPS sees it, less its element's mean in the perfect cell. An initial-state shift has no hole, and is that of the depth of r²SCAN's 1s level, for the metals too. A shift with the hole comes from the cost in total energy of taking an electron from one atom's O 1s, In 3d, Ga 2p or Zn 2p shell and out of the cell, while the valence electrons relax, without spin, and the atoms and the other core electrons are held. That cost less the 1s level's depth is set against its mean over eight O, or two atoms of that metal, drawn at random from the perfect cell, and the difference is added to the initial-state shift. A defect's cell is aligned with the perfect one on the levels of the half of the atoms that lie furthest from the defect. The atoms described are any hydroxyl's O, the nearest metal to any H on metal and, where electrons are trapped, the nearby metal or pair of metals whose spheres gain most s electrons in r²SCAN. Beside an H, those must also match the metals that hold the electrons in our DFT code. If that leaves no O or no metal, the most changed one is added, which is that within 4 Å whose 1s level the defect moves most, up or down. In, Ga and Zn count as bonded to O within 2.65, 2.35 and 2.5 Å, and to H within 2.45, 2.2 and 2.25, and H to O within 1.3.", "film's_making": "The film is modelled by 6 cubic, periodic and stoichiometric cells of 168 atoms, with no surface and no hydrogen of their own. A learned potential cooled each from a melt, at 10 K/ps from 1,900 to 700 K, at no pressure. 2 more of this film's cells were dropped for beginning to crystallise. r²SCAN relaxed the cells to zero pressure, though a cube keeps a shear stress of about 1 GPa, and aged them: it put a vacancy (neutral, and +2) or a proton at each O, or a hydride beside each metal atom, relaxed, undid that and relaxed again, and kept any form that was over 0.04 eV lower with no O–O or metal–metal bond. A wider search can still find lower ones. A sputtered or ALD film isn't made so, and its structure may differ.", "known_errors": "An initial-state shift can have the wrong sign beside a defect: in our first 450 or so defects, r²SCAN's hole added 0.4 to 1.0 eV at a hydroxyl, and took 0.3 to 1.0 eV from a metal with trapped electrons, 0.2 ± 0.1 from a hydride's metal and 0.1 ± 0.2 from an O beside a vacancy. Beside a charged defect that was alone, with no free carriers, the shifts would be roughly 0.2 eV higher for each positive charge and lower for each negative one, which can be 100% of them, and that isn't added. The few drawn atoms leave the zero of the shifts with a hole unsure by about 0.04 eV, or 8% of a shift of 0.5 eV. In five defects' cells, a cutoff of 600 eV or four k-points moved r²SCAN's shifts by at most 0.01 eV, or 2% of their mean size. Between gases, such shifts were within about 5% of those of PySCF with all electrons, though each metal had only two or three gases. No larger cell was tried, and no second code has repeated a film.", "lab_check": "Against hydroxyls' measured O 1s shifts in eight crystalline hydroxides and oxyhydroxides, r²SCAN's were 14% (0.16 eV) off on average, mostly too small, which passes our bar of 25%. LAK's and HSE06's were 12% off. In amorphous InGaZnO₄, ZnGa₂O₄ and ZnAl₂O₄, seven separations of O 1s from a metal's line, less the same in that metal's own oxide, were 92% (0.23 eV) off in r²SCAN, which misses that bar, though the sources themselves scatter by 0.1 to 0.3 eV. The shifts of metal–metal bonds in GaSe and InSe had the right sign and were 33% too small, but are too few for a test. No shift at a vacancy or a hydride was checked.", "series": "XPS shifts: oxygen vacancies in amorphous In–Ga–Zn oxide (In:Ga:Zn = 5:1:3)", "cell": {"name": "cell 1, site 118", "atoms_with_no_defect": "In40 Ga8 Zn24 O96", "side_Å": 12.89, "film's_density_g/cm³": 6.31}, "charge": "+2", "metals_about_the_vacant_site_in_the_perfect_film": "In3Zn", "atoms_within_4_Å_of_the_defect_or_described_below,_by_their_numbers_in_this_cell,_xyz_in_Å": "the vacant site: 0.00 0.00 0.00; In 21: 0.99 -1.17 1.71; In 17: -0.67 1.78 1.35; O 109: -0.88 -1.90 1.17; O 98: 2.48 -0.23 0.47; Zn 59: -2.35 -0.72 -0.74; In 35: 2.05 -0.28 -1.57; O 102: 0.28 0.20 -2.65; O 144: 1.05 0.92 2.37; O 160: -1.70 0.44 2.40; O 74: 0.64 2.93 0.08; O 138: 1.37 -2.25 -1.47; O 136: -2.50 0.76 -1.84; O 124: -2.35 2.70 0.20; O 100: -2.32 -2.55 -1.13; In 23: -2.75 -1.30 2.09; In 14: -0.42 -3.29 -1.82; Ga 40: 0.59 1.96 -3.22; O 80: 2.23 1.98 -2.39; Zn 49: -1.02 3.57 -0.94; O 83: -3.86 -0.21 0.49; In 30: 3.08 1.56 1.91", "atoms": [{"line": "O 1s of atom 144", "is": "the most changed O within 4 Å", "neighbours_(and_how_many_O_each_metal_has)": "Zn at 2.00 Å (4 O), In at 2.17 Å (6 O), In at 2.17 Å (5 O), In at 2.20 Å (5 O)", "from_the_defect_Å": 2.75, "in_the_perfect_film": "Zn at 1.96 Å (4 O), In at 2.18 Å (6 O), In at 2.19 Å (6 O), In at 2.20 Å (6 O)", "moved_from_there_Å": 0.12, "initial-state_shift_in_r²SCAN_eV": 0.18, "of_which_the_change_from_the_perfect_film_eV": 0.69, "shift_with_the_hole_eV": {"r²SCAN": 0.09, "LAK": 0.07, "HSE06": 0.12}}, {"line": "In 3d of atom 17", "is": "the most changed metal within 4 Å", "neighbours": "O at 1.99, 2.09, 2.15, 2.17 and 2.23 Å; nearest metal Zn at 2.93 Å", "from_the_defect_Å": 2.33, "in_the_perfect_film": "O at 2.02, 2.17, 2.17, 2.19, 2.20 and 2.28 Å; nearest metal Zn at 2.92 Å", "moved_from_there_Å": 0.17, "initial-state_shift_in_r²SCAN_eV": 0.17, "of_which_the_change_from_the_perfect_film_eV": 0.73, "shift_with_the_hole_eV": {"r²SCAN": 0.1, "LAK": 0.08, "HSE06": 0.15}}], "other_atoms_within_4_Å": {"columns": "the atom (and its neighbours), its distance from the defect in Å, its initial-state shift in r²SCAN, and the change in that from the perfect film, in eV", "rows": ["In 21 (5 O, was 6 O) 2.29 0.41 0.41", "O 109 (In2Zn, was In2Zn2) 2.40 0.33 0.56", "O 98 (In4) 2.54 0.36 0.57", "Zn 59 (3 O, was 4 O) 2.56 1.04 0.45", "In 35 (5 O, was 6 O) 2.60 0.46 0.25", "O 102 (InGa2, was InGa2Zn) 2.67 0.72 -0.04", "O 160 (In3) 2.97 -0.42 0.47", "O 74 (In2Zn2) 3.00 0.53 0.28", "O 138 (In3) 3.02 -0.24 0.15", "O 136 (In2Zn, was In2Zn2) 3.19 -0.27 -0.15", "O 124 (In3Zn) 3.59 0.08 0.10", "O 100 (In2Zn2) 3.63 0.56 0.37", "In 23 (5 O) 3.69 -0.13 0.20", "In 14 (5 O) 3.78 0.11 0.05", "Ga 40 (4 O) 3.81 0.31 0.00", "O 80 (In2GaZn) 3.82 0.62 -0.01", "Zn 49 (4 O) 3.83 0.37 0.27", "O 83 (In2GaZn) 3.90 0.33 0.46", "In 30 (6 O) 3.94 0.47 0.46"]}, "initial-state_shifts_in_r²SCAN_of_the_cell's_95_O": {"mean_change_from_the_perfect_film_of_the_12_within_4_Å_eV": 0.29, "greatest_eV": {"here": 1.23, "at_the_same_sites_in_the_perfect_film": 1.18}, "number_over_+0.8_eV": {"here": 2, "at_the_same_sites_in_the_perfect_film": 2}}, "rough_addition_to_the_shifts_beside_the_defect_if_it_were_alone,_with_no_background_or_free_carriers,_as_a_point_charge_in_the_film's_calculated_static_permittivity_eV": 0.36, "mean_seconds_for_one_hole_on_16_vCPUs,_with_the_last_two_starting_from_r²SCAN's_orbitals": {"the start in PBEsol": 208, "r²SCAN": 338, "LAK": 412, "HSE06": 2173}, "run_times": ["r²SCAN ground state, with core levels and field gradients, in VASP, 2 runs (167 to 168 atoms): 553 to 720 s each on 16 vCPUs (AMD EPYC, Intel Xeon).", "single points with a core hole in r²SCAN, then LAK, then HSE06, in VASP, 2 runs (167 atoms): 2,979 to 3,284 s each on 16 vCPUs (Intel Xeon).", "LAK ground state, with core levels and field gradients, in VASP (167 atoms): 814 s on 16 vCPUs (Intel Xeon).", "HSE06 ground state, with core levels and field gradients, in VASP (167 atoms): 1,925 s on 16 vCPUs (Intel Xeon)."]}